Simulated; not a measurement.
{"material": "amorphous Si₀.₇B₀.₃O₁.₃₅N₀.₃₄ on GaAs", "family": "amorphous insulators on silicon, germanium and other cubic channels", "design": {"channel": "GaAs", "host": "Si", "guest": "B", "share": 0.3, "nitrogen": 0.2}, "what": "one periodic stack of amorphous Si₀.₇B₀.₃O₁.₃₅N₀.₃₄ and GaAs(001), with two interfaces", "formula": "Ga48As40B18N22O90Si42", "method": "A stack is periodic, with two abrupt interfaces on GaAs(001), and has no native oxide, interlayer, hydrogen or fixed charge. Both of the channel's faces end in Ga. The insulator has just enough extra anions to take the electrons of the faces' cut bonds. The insulator was melted and quenched between the faces by the learned potential PET-MAD, with every mass set to 25 u, under restraints that keep the channel whole, its back bonds free of anions, the anions apart and the film unpolarised. Then r²SCAN relaxed it for up to about eight steps at one k-point, with the channel's inner planes held, and lined up the two sides by the potentials at their atoms. The insulator's edges are medians over 5 cells of the glass alone, which PET-MAD quenched and r²SCAN relaxed. They are from PBE0 with 1/ε∞ of exact exchange, in one snapshot of PET-MAD's zero-point and 300 K vibrations. The channel's edges are HSE06's at r²SCAN's lattice, with the valence edge raised as spin–orbit coupling raises r²SCAN's. The code is our DFT code, but for the channel's lattice and spin–orbit shift and the glass's ε∞, which are VASP's.", "check_against_measurements": {"summary": "This method failed its check, against internal photoemission from one group on 12 channels and photoemission from seven groups on silicon. Between channels, a change in the insulator's conduction edge over the channel's valence edge was 0.68 eV off (root mean square), where 0.5 was allowed and predicting no change gives 0.70. A change of insulator was 0.69 eV off for electrons, against 0.64, and 0.87 for holes, against 0.92. Without silica, both were about twice as far off as predicting no change. Against internal photoemission, the conduction edges of insulators other than silica lay 0.5 eV too low on silicon, on average, and 0.5 eV too high on germanium. Barriers for holes were 0.7 eV too high on average, and Al₂O₃'s and HfO₂'s on silicon 0.9 to 2.3 eV too high. Nine of the alloy channels weren't compared, SiGe among them. The channel's gap, which the barrier for electrons subtracts, is unchecked, as are the density, the permittivity and the bonds.", "properties": {}}, "caveats": ["The potential feels no long-range field, and it sets where the ions near the interface end up, and so the interface's dipole. Melting eight pairs again in r²SCAN moved their mean barriers by up to 0.7 eV, and the standard errors leave that out.", "A stack has a gap if r²SCAN gives it over 0.3 eV at its one k-point. The others are averaged in, and the mean is unsound if they are the majority.", "By our own rule, a cell is partly crystallised if its cations' strongest Bragg peak is over half a perfect crystal's. Glassy ones have 0.15 to 0.4 of it, and some lie between.", "The hybrid's gaps of these glasses can miss those of real films by about 2 eV either way. Silica's is 9.9 eV against a measured 8.9 (Afanas'ev and Stesmans, 2000)."], "this_stack": {"electron_barrier_ev": 2.699, "hole_barrier_ev": 3.915, "r2scan_gap_at_one_k_point_ev": 1.437}, "mean_of_all_stacks": {"electron_barrier_ev": null, "hole_barrier_ev": null, "percent_with_a_gap": 40.0}, "partly_crystallised": false, "strongest_bragg_peak_of_the_cations": 0.149, "mean_atom_of_the_channel_faces": {"bonds_to_insulator_anions": 2.0, "bonds_to_insulator_cations": 0.062, "bonds_along_the_face": 0.0, "share_with_under_four_bonds": 0.062}, "largest_force_left_ev_angstrom": 0.109, "quench_ps": 13.8, "structure_from_learned_potential": {"lattice_angstrom": [[11.336, 0.0, 0.0], [0.0, 11.336, 0.0], [0.0, 0.0, 34.227]], "sites_fractional": [["Ga", 0.0289, 0.0281, 0.409], ["Ga", 0.2562, 0.2502, 0.4044], ["Ga", 0.0439, 0.4981, 0.4151], ["Ga", 0.2517, 0.7579, 0.4072], ["Ga", 0.5092, 0.9803, 0.41], ["Ga", 0.728, 0.2122, 0.4189], ["Ga", 0.4616, 0.4715, 0.4185], ["Ga", 0.8001, 0.8076, 0.418], ["As", 0.1287, 0.3737, 0.3655], ["As", 0.388, 0.118, 0.3705], ["As", 0.1224, 0.8779, 0.3686], ["As", 0.3772, 0.6204, 0.3726], ["As", 0.6187, 0.3654, 0.3793], ["As", 0.8739, 0.1287, 0.3728], ["As", 0.6426, 0.8668, 0.3704], ["As", 0.8872, 0.6284, 0.3837], ["Ga", 0.9943, 0.2502, 0.3295], ["Ga", 0.2535, 0.0008, 0.3303], ["Ga", 0.9979, 0.7461, 0.332], ["Ga", 0.254, 0.5053, 0.329], ["Ga", 0.5065, 0.2509, 0.3314], ["Ga", 0.7531, 0.0044, 0.33], ["Ga", 0.501, 0.7462, 0.3311], ["Ga", 0.7486, 0.4963, 0.3369], ["As", 0.125, 0.125, 0.2898], ["As", 0.375, 0.375, 0.2898], ["As", 0.125, 0.625, 0.2898], ["As", 0.375, 0.875, 0.2898], ["As", 0.625, 0.125, 0.2898], ["As", 0.875, 0.375, 0.2898], ["As", 0.625, 0.625, 0.2898], ["As", 0.875, 0.875, 0.2898], ["Ga", 0.0, 0.0, 0.2484], ["Ga", 0.25, 0.25, 0.2484], ["Ga", 0.0, 0.5, 0.2484], ["Ga", 0.25, 0.75, 0.2484], ["Ga", 0.5, 0.0, 0.2484], ["Ga", 0.75, 0.25, 0.2484], ["Ga", 0.5, 0.5, 0.2484], ["Ga", 0.75, 0.75, 0.2484], ["As", 0.125, 0.375, 0.207], ["As", 0.375, 0.125, 0.207], ["As", 0.125, 0.875, 0.207], ["As", 0.375, 0.625, 0.207], ["As", 0.625, 0.375, 0.207], ["As", 0.875, 0.125, 0.207], ["As", 0.625, 0.875, 0.207], ["As", 0.875, 0.625, 0.207], ["Ga", 0.0, 0.25, 0.1656], ["Ga", 0.25, 0.0, 0.1656], ["Ga", 0.0, 0.75, 0.1656], ["Ga", 0.25, 0.5, 0.1656], ["Ga", 0.5, 0.25, 0.1656], ["Ga", 0.75, 0.0, 0.1656], ["Ga", 0.5, 0.75, 0.1656], ["Ga", 0.75, 0.5, 0.1656], ["As", 0.125, 0.125, 0.1242], ["As", 0.375, 0.375, 0.1242], ["As", 0.125, 0.625, 0.1242], ["As", 0.375, 0.875, 0.1242], ["As", 0.625, 0.125, 0.1242], ["As", 0.875, 0.375, 0.1242], ["As", 0.625, 0.625, 0.1242], ["As", 0.875, 0.875, 0.1242], ["Ga", 0.9956, 0.0041, 0.0846], ["Ga", 0.2493, 0.2549, 0.0823], ["Ga", 0.989, 0.5004, 0.0827], ["Ga", 0.2619, 0.7407, 0.0841], ["Ga", 0.5033, 0.0015, 0.0815], ["Ga", 0.7443, 0.2598, 0.0804], ["Ga", 0.4973, 0.5008, 0.0807], ["Ga", 0.7476, 0.7508, 0.0821], ["As", 0.1113, 0.3769, 0.0414], ["As", 0.3928, 0.1463, 0.0415], ["As", 0.1337, 0.8762, 0.0516], ["As", 0.3673, 0.6145, 0.0372], ["As", 0.6331, 0.3991, 0.0365], ["As", 0.8644, 0.1219, 0.0403], ["As", 0.6203, 0.8687, 0.0381], ["As", 0.8611, 0.6203, 0.0405], ["Ga", 0.0122, 0.2228, 0.0017], ["Ga", 0.2469, 0.0189, 0.0166], ["Ga", 0.0169, 0.7381, 0.0143], ["Ga", 0.1941, 0.5255, 0.9971], ["Ga", 0.5142, 0.281, 0.9941], ["Ga", 0.7749, 0.9668, 0.0002], ["Ga", 0.5018, 0.7314, 0.9953], ["Ga", 0.7171, 0.5524, 0.9845], ["O", 0.5048, 0.9541, 0.6311], ["B", 0.3315, 0.6633, 0.6406], ["O", 0.594, 0.2317, 0.7616], ["O", 0.6391, 0.3821, 0.4825], ["O", 0.5297, 0.2678, 0.831], ["O", 0.8569, 0.482, 0.5859], ["O", 0.2066, 0.8128, 0.706], ["O", 0.4895, 0.167, 0.6651], ["Si", 0.5514, 0.09, 0.6312], ["N", 0.074, 0.6118, 0.7111], ["O", 0.1334, 0.2174, 0.6493], ["O", 0.3227, 0.1189, 0.8481], ["N", 0.2002, 0.7237, 0.7801], ["B", 0.9573, 0.6454, 0.7263], ["B", 0.0498, 0.9996, 0.5254], ["O", 0.5289, 0.1393, 0.5873], ["B", 0.8064, 0.9905, 0.5355], ["O", 0.8115, 0.8348, 0.6325], ["Si", 0.153, 0.3573, 0.649], ["Si", 0.6581, 0.7069, 0.5438], ["B", 0.9133, 0.1349, 0.7273], ["O", 0.3503, 0.8768, 0.4271], ["O", 0.1261, 0.1101, 0.9904], ["B", 0.137, 0.8341, 0.9132], ["O", 0.1245, 0.6842, 0.5191], ["Si", 0.1913, 0.1284, 0.4743], ["Si", 0.7417, 0.8461, 0.5906], ["Si", 0.4706, 0.8481, 0.6016], ["N", 0.0559, 0.92, 0.9312], ["Si", 0.5765, 0.1734, 0.9175], ["Si", 0.7624, 0.5515, 0.7615], ["O", 0.7313, 0.5727, 0.807], ["N", 0.0533, 0.6109, 0.5835], ["N", 0.1924, 0.4291, 0.6919], ["O", 0.0788, 0.0831, 0.4997], ["O", 0.8257, 0.8159, 0.7876], ["O", 0.3141, 0.6018, 0.7246], ["Si", 0.1966, 0.6862, 0.7285], ["B", 0.0916, 0.5079, 0.686], ["Si", 0.9159, 0.8808, 0.9461], ["Si", 0.4066, 0.5585, 0.8726], ["Si", 0.3174, 0.393, 0.9336], ["N", 0.6993, 0.5703, 0.5266], ["Si", 0.3216, 0.1462, 0.8948], ["O", 0.1035, 0.4452, 0.4602], ["N", 0.6019, 0.7869, 0.5852], ["N", 0.9211, 0.965, 0.5177], ["B", 0.598, 0.8184, 0.4782], ["O", 0.9844, 0.549, 0.907], ["O", 0.3982, 0.8268, 0.9696], ["O", 0.212, 0.6648, 0.643], ["Si", 0.3291, 0.4831, 0.6975], ["O", 0.6196, 0.0926, 0.4389], ["B", 0.932, 0.2044, 0.9093], ["O", 0.6128, 0.1919, 0.9625], ["O", 0.1315, 0.9499, 0.5489], ["O", 0.6846, 0.673, 0.8794], ["O", 0.4625, 0.9265, 0.8554], ["Si", 0.5992, 0.0471, 0.4845], ["B", 0.1943, 0.7275, 0.4896], ["Si", 0.2312, 0.3907, 0.4735], ["N", 0.1487, 0.1325, 0.4276], ["O", 0.4925, 0.4577, 0.8555], ["O", 0.7358, 0.4149, 0.7499], ["O", 0.0966, 0.7472, 0.8888], ["O", 0.4049, 0.7458, 0.6274], ["O", 0.6944, 0.085, 0.6405], ["O", 0.0209, 0.8002, 0.6295], ["O", 0.9337, 0.3237, 0.9095], ["O", 0.8495, 0.3856, 0.5164], ["O", 0.2159, 0.7789, 0.5823], ["O", 0.4287, 0.3781, 0.9622], ["O", 0.4465, 0.3227, 0.5439], ["O", 0.2578, 0.3803, 0.618], ["Si", 0.3591, 0.912, 0.4731], ["Si", 0.3855, 0.0096, 0.8264], ["N", 0.5161, 0.9224, 0.4712], ["N", 0.2804, 0.8181, 0.5027], ["B", 0.1564, 0.9238, 0.7129], ["O", 0.8348, 0.9394, 0.8511], ["O", 0.6993, 0.7984, 0.4599], ["O", 0.9148, 0.0148, 0.7378], ["O", 0.1118, 0.6546, 0.9823], ["Si", 0.5176, 0.3107, 0.6702], ["O", 0.7904, 0.7624, 0.5547], ["O", 0.7282, 0.9231, 0.7296], ["Si", 0.5832, 0.1664, 0.803], ["O", 0.3063, 0.0421, 0.4825], ["O", 0.5198, 0.1336, 0.5102], ["Si", 0.8355, 0.5091, 0.5392], ["B", 0.0421, 0.6261, 0.5407], ["O", 0.58, 0.8537, 0.9156], ["Si", 0.1172, 0.054, 0.9447], ["N", 0.7888, 0.1597, 0.7316], ["Si", 0.5903, 0.71, 0.9131], ["O", 0.2181, 0.2572, 0.4912], ["O", 0.7874, 0.2159, 0.4692], ["N", 0.5104, 0.3717, 0.6267], ["O", 0.8013, 0.4783, 0.8711], ["B", 0.5316, 0.343, 0.8616], ["O", 0.2548, 0.9756, 0.9645], ["O", 0.7119, 0.1163, 0.8185], ["N", 0.7832, 0.9878, 0.5774], ["O", 0.478, 0.5331, 0.5115], ["O", 0.133, 0.0017, 0.6838], ["Si", 0.9007, 0.8341, 0.827], ["N", 0.6508, 0.0676, 0.8901], ["O", 0.3179, 0.5079, 0.9041], ["O", 0.003, 0.1878, 0.7088], ["Si", 0.7706, 0.0667, 0.8602], ["Si", 0.8195, 0.0522, 0.6212], ["N", 0.033, 0.4594, 0.6497], ["N", 0.3319, 0.3769, 0.4362], ["O", 0.2569, 0.8316, 0.9173], ["O", 0.4825, 0.064, 0.7965], ["Si", 0.956, 0.5385, 0.6148], ["O", 0.8036, 0.4677, 0.9503], ["O", 0.193, 0.1029, 0.9085], ["O", 0.6818, 0.2519, 0.5427], ["O", 0.4251, 0.3806, 0.7022], ["Si", 0.6963, 0.282, 0.7335], ["O", 0.3247, 0.6118, 0.8328], ["B", 0.9127, 0.9413, 0.4781], ["O", 0.9093, 0.7555, 0.7191], ["Si", 0.5333, 0.9713, 0.8942], ["O", 0.8083, 0.9741, 0.947], ["Si", 0.775, 0.6051, 0.8507], ["O", 0.943, 0.5885, 0.5223], ["O", 0.3771, 0.552, 0.6544], ["O", 0.3807, 0.5217, 0.5783], ["O", 0.7138, 0.0024, 0.5095], ["O", 0.9026, 0.5655, 0.7499], ["O", 0.0389, 0.8724, 0.8169], ["N", 0.4475, 0.0862, 0.9145], ["O", 0.8746, 0.1466, 0.8796], ["Si", 0.1585, 0.8757, 0.7915], ["Si", 0.1234, 0.7174, 0.6096], ["Si", 0.8772, 0.4533, 0.911], ["O", 0.8906, 0.7552, 0.9253], ["Si", 0.5423, 0.2176, 0.5485], ["O", 0.2688, 0.4603, 0.5133], ["O", 0.2785, 0.926, 0.8103], ["O", 0.3188, 0.2863, 0.9017], ["Si", 0.6021, 0.5188, 0.4896], ["B", 0.3083, 0.874, 0.951], ["O", 0.9931, 0.1508, 0.94], ["Si", 0.051, 0.1158, 0.6694], ["Si", 0.3916, 0.4539, 0.5367], ["O", 0.3849, 0.9056, 0.5672], ["Si", 0.787, 0.7946, 0.743], ["O", 0.4683, 0.6717, 0.8903], ["O", 0.2, 0.412, 0.9586], ["Si", 0.7423, 0.3032, 0.5026], ["O", 0.8861, 0.642, 0.6398], ["O", 0.5722, 0.3048, 0.897], ["O", 0.7064, 0.6731, 0.7403], ["N", 0.9447, 0.0777, 0.6389], ["Si", 0.9703, 0.6839, 0.8935], ["N", 0.6083, 0.6563, 0.9597], ["O", 0.6458, 0.3147, 0.691], ["O", 0.1365, 0.9485, 0.7517], ["O", 0.568, 0.7566, 0.5108], ["B", 0.9087, 0.7593, 0.6356], ["Si", 0.2545, 0.8695, 0.5495], ["O", 0.5726, 0.5662, 0.4462], ["B", 0.2641, 0.6656, 0.8075], ["O", 0.1833, 0.6945, 0.4517], ["Si", 0.39, 0.4402, 0.617], ["B", 0.7929, 0.0261, 0.7344], ["N", 0.9161, 0.9207, 0.4404], ["N", 0.8983, 0.6973, 0.8494], ["O", 0.9166, 0.8563, 0.9936]]}, "structure_after_r2scan": {"lattice_angstrom": [[11.336, 0.0, 0.0], [0.0, 11.336, 0.0], [0.0, 0.0, 34.227]], "sites_fractional": [["Ga", 0.0271, 0.0285, 0.4085], ["Ga", 0.2563, 0.2518, 0.4038], ["Ga", 0.043, 0.498, 0.4158], ["Ga", 0.2514, 0.757, 0.4087], ["Ga", 0.5084, 0.9799, 0.4099], ["Ga", 0.7259, 0.2107, 0.4194], ["Ga", 0.4583, 0.4678, 0.4201], ["Ga", 0.7997, 0.8091, 0.42], ["As", 0.1276, 0.3756, 0.3654], ["As", 0.3885, 0.1179, 0.3707], ["As", 0.1227, 0.8764, 0.3694], ["As", 0.3761, 0.6186, 0.3739], ["As", 0.6166, 0.3645, 0.3803], ["As", 0.872, 0.1299, 0.3729], ["As", 0.6424, 0.865, 0.3713], ["As", 0.8878, 0.63, 0.3849], ["Ga", 0.9942, 0.2498, 0.3295], ["Ga", 0.2531, 0.0002, 0.3307], ["Ga", 0.9975, 0.7455, 0.3323], ["Ga", 0.2541, 0.506, 0.329], ["Ga", 0.5065, 0.2506, 0.3312], ["Ga", 0.7517, 0.003, 0.3303], ["Ga", 0.5, 0.7452, 0.3317], ["Ga", 0.7473, 0.4957, 0.3372], ["As", 0.125, 0.125, 0.2898], ["As", 0.375, 0.375, 0.2898], ["As", 0.125, 0.625, 0.2898], ["As", 0.375, 0.875, 0.2898], ["As", 0.625, 0.125, 0.2898], ["As", 0.875, 0.375, 0.2898], ["As", 0.625, 0.625, 0.2898], ["As", 0.875, 0.875, 0.2898], ["Ga", 0.0, 0.0, 0.2484], ["Ga", 0.25, 0.25, 0.2484], ["Ga", 0.0, 0.5, 0.2484], ["Ga", 0.25, 0.75, 0.2484], ["Ga", 0.5, 0.0, 0.2484], ["Ga", 0.75, 0.25, 0.2484], ["Ga", 0.5, 0.5, 0.2484], ["Ga", 0.75, 0.75, 0.2484], ["As", 0.125, 0.375, 0.207], ["As", 0.375, 0.125, 0.207], ["As", 0.125, 0.875, 0.207], ["As", 0.375, 0.625, 0.207], ["As", 0.625, 0.375, 0.207], ["As", 0.875, 0.125, 0.207], ["As", 0.625, 0.875, 0.207], ["As", 0.875, 0.625, 0.207], ["Ga", 0.0, 0.25, 0.1656], ["Ga", 0.25, 0.0, 0.1656], ["Ga", 0.0, 0.75, 0.1656], ["Ga", 0.25, 0.5, 0.1656], ["Ga", 0.5, 0.25, 0.1656], ["Ga", 0.75, 0.0, 0.1656], ["Ga", 0.5, 0.75, 0.1656], ["Ga", 0.75, 0.5, 0.1656], ["As", 0.125, 0.125, 0.1242], ["As", 0.375, 0.375, 0.1242], ["As", 0.125, 0.625, 0.1242], ["As", 0.375, 0.875, 0.1242], ["As", 0.625, 0.125, 0.1242], ["As", 0.875, 0.375, 0.1242], ["As", 0.625, 0.625, 0.1242], ["As", 0.875, 0.875, 0.1242], ["Ga", 0.9948, 0.0045, 0.0847], ["Ga", 0.2487, 0.2547, 0.0825], ["Ga", 0.9887, 0.4999, 0.0828], ["Ga", 0.2613, 0.7407, 0.0842], ["Ga", 0.5026, 0.0009, 0.0816], ["Ga", 0.7437, 0.2597, 0.0807], ["Ga", 0.4954, 0.5015, 0.0808], ["Ga", 0.7468, 0.7507, 0.0822], ["As", 0.1083, 0.3732, 0.0417], ["As", 0.3909, 0.1452, 0.0415], ["As", 0.1305, 0.8742, 0.0516], ["As", 0.362, 0.611, 0.0373], ["As", 0.6295, 0.3964, 0.0368], ["As", 0.8619, 0.1214, 0.0405], ["As", 0.6164, 0.8662, 0.0385], ["As", 0.8573, 0.6163, 0.0409], ["Ga", 0.0072, 0.2221, 0.0011], ["Ga", 0.2434, 0.0181, 0.0177], ["Ga", 0.0132, 0.7354, 0.0153], ["Ga", 0.1871, 0.522, 0.9972], ["Ga", 0.5073, 0.2779, 0.995], ["Ga", 0.7705, 0.9658, 0.0017], ["Ga", 0.4965, 0.7283, 0.9963], ["Ga", 0.7097, 0.5465, 0.9859], ["O", 0.5079, 0.9552, 0.6326], ["B", 0.3306, 0.6637, 0.6409], ["O", 0.5888, 0.2232, 0.7628], ["O", 0.635, 0.3819, 0.4836], ["O", 0.5224, 0.2612, 0.8319], ["O", 0.8581, 0.479, 0.5856], ["O", 0.1979, 0.8095, 0.7071], ["O", 0.4868, 0.1691, 0.6654], ["Si", 0.5506, 0.0922, 0.6318], ["N", 0.0696, 0.6055, 0.7117], ["O", 0.135, 0.2148, 0.6509], ["O", 0.315, 0.1117, 0.8493], ["N", 0.1929, 0.7187, 0.7808], ["B", 0.9526, 0.638, 0.7268], ["B", 0.0531, 0.996, 0.5251], ["O", 0.5274, 0.1402, 0.5879], ["B", 0.8069, 0.9899, 0.5368], ["O", 0.807, 0.8271, 0.6342], ["Si", 0.1551, 0.3546, 0.6494], ["Si", 0.6561, 0.7069, 0.5448], ["B", 0.9068, 0.1279, 0.7254], ["O", 0.3529, 0.8741, 0.4282], ["O", 0.1218, 0.1089, 0.9916], ["B", 0.1304, 0.8281, 0.9158], ["O", 0.1215, 0.6923, 0.521], ["Si", 0.1929, 0.1225, 0.471], ["Si", 0.7405, 0.8437, 0.5921], ["Si", 0.4705, 0.8498, 0.603], ["N", 0.0499, 0.9148, 0.9336], ["Si", 0.569, 0.1668, 0.9188], ["Si", 0.7591, 0.5439, 0.7629], ["O", 0.7277, 0.5667, 0.8083], ["N", 0.0507, 0.6135, 0.5843], ["N", 0.1929, 0.4271, 0.6921], ["O", 0.0882, 0.0454, 0.4914], ["O", 0.8224, 0.8088, 0.7885], ["O", 0.3103, 0.6011, 0.725], ["Si", 0.1906, 0.6825, 0.7291], ["B", 0.0904, 0.5035, 0.6862], ["Si", 0.909, 0.8768, 0.948], ["Si", 0.3995, 0.5521, 0.8735], ["Si", 0.309, 0.3876, 0.9346], ["N", 0.6958, 0.5695, 0.5278], ["Si", 0.3139, 0.1401, 0.896], ["O", 0.1016, 0.4442, 0.4609], ["N", 0.5999, 0.7877, 0.586], ["N", 0.9225, 0.9714, 0.5193], ["B", 0.5976, 0.8174, 0.4795], ["O", 0.9753, 0.544, 0.9095], ["O", 0.3931, 0.829, 0.9725], ["O", 0.2116, 0.6646, 0.6432], ["Si", 0.3284, 0.4834, 0.6979], ["O", 0.6203, 0.0894, 0.439], ["B", 0.9252, 0.1985, 0.9105], ["O", 0.6051, 0.1872, 0.9636], ["O", 0.1345, 0.9692, 0.5529], ["O", 0.677, 0.6677, 0.8801], ["O", 0.4541, 0.9194, 0.8571], ["Si", 0.6021, 0.0457, 0.4848], ["B", 0.1927, 0.7351, 0.4915], ["Si", 0.2255, 0.3832, 0.4748], ["N", 0.1483, 0.1338, 0.4249], ["O", 0.4852, 0.451, 0.8564], ["O", 0.7319, 0.4065, 0.7526], ["O", 0.0891, 0.7422, 0.8912], ["O", 0.4037, 0.7479, 0.6289], ["O", 0.694, 0.0913, 0.6411], ["O", 0.0172, 0.7958, 0.633], ["O", 0.925, 0.3176, 0.9105], ["O", 0.8474, 0.3874, 0.5157], ["O", 0.2081, 0.789, 0.5841], ["O", 0.4195, 0.3752, 0.9638], ["O", 0.4454, 0.3208, 0.5451], ["O", 0.2632, 0.3747, 0.6193], ["Si", 0.3611, 0.9147, 0.4737], ["Si", 0.3785, 0.0028, 0.8278], ["N", 0.5177, 0.9215, 0.4729], ["N", 0.2755, 0.8294, 0.5047], ["B", 0.1489, 0.9206, 0.7143], ["O", 0.8274, 0.9327, 0.852], ["O", 0.7001, 0.7963, 0.4621], ["O", 0.9093, 0.0053, 0.7325], ["O", 0.1072, 0.6526, 0.9826], ["Si", 0.5181, 0.312, 0.6711], ["O", 0.7889, 0.7607, 0.5561], ["O", 0.7214, 0.9147, 0.7312], ["Si", 0.5769, 0.1592, 0.8045], ["O", 0.3167, 0.0499, 0.4791], ["O", 0.5241, 0.1341, 0.5105], ["Si", 0.8339, 0.5096, 0.5392], ["B", 0.0398, 0.6299, 0.5416], ["O", 0.5715, 0.847, 0.917], ["Si", 0.1122, 0.049, 0.9464], ["N", 0.7838, 0.1514, 0.733], ["Si", 0.5832, 0.7035, 0.9142], ["O", 0.2004, 0.2492, 0.492], ["O", 0.7829, 0.2137, 0.4705], ["N", 0.515, 0.3761, 0.6283], ["O", 0.7941, 0.4729, 0.8728], ["B", 0.5244, 0.3363, 0.8626], ["O", 0.2482, 0.9735, 0.9656], ["O", 0.7057, 0.111, 0.8204], ["N", 0.7825, 0.9851, 0.5789], ["O", 0.4717, 0.5306, 0.5115], ["O", 0.129, 0.0007, 0.6856], ["Si", 0.8947, 0.8271, 0.8285], ["N", 0.6433, 0.0601, 0.8916], ["O", 0.3104, 0.5013, 0.9046], ["O", 0.9966, 0.1861, 0.7089], ["Si", 0.7637, 0.0597, 0.862], ["Si", 0.818, 0.0569, 0.6212], ["N", 0.0348, 0.4557, 0.6494], ["N", 0.3308, 0.3703, 0.4389], ["O", 0.2504, 0.8239, 0.9202], ["O", 0.4767, 0.0566, 0.7981], ["Si", 0.9553, 0.5357, 0.615], ["O", 0.7952, 0.4584, 0.952], ["O", 0.1851, 0.097, 0.9094], ["O", 0.6819, 0.2545, 0.5442], ["O", 0.4262, 0.3828, 0.7032], ["Si", 0.6919, 0.2749, 0.7355], ["O", 0.3174, 0.6057, 0.8334], ["B", 0.9147, 0.9528, 0.4787], ["O", 0.9044, 0.7482, 0.7202], ["Si", 0.5253, 0.9647, 0.8957], ["O", 0.8028, 0.9717, 0.9483], ["Si", 0.7691, 0.5994, 0.8522], ["O", 0.9418, 0.5897, 0.523], ["O", 0.3763, 0.5519, 0.6548], ["O", 0.3799, 0.52, 0.5788], ["O", 0.7148, 0.0004, 0.5106], ["O", 0.8986, 0.5576, 0.7506], ["O", 0.0328, 0.8664, 0.8188], ["N", 0.4398, 0.0799, 0.9157], ["O", 0.8685, 0.1387, 0.8812], ["Si", 0.1513, 0.8699, 0.7927], ["Si", 0.1202, 0.7193, 0.6109], ["Si", 0.869, 0.4473, 0.9128], ["O", 0.8831, 0.751, 0.9273], ["Si", 0.5429, 0.2172, 0.5489], ["O", 0.2628, 0.4494, 0.5156], ["O", 0.2723, 0.9201, 0.811], ["O", 0.3121, 0.28, 0.9031], ["Si", 0.598, 0.519, 0.4905], ["B", 0.3022, 0.871, 0.953], ["O", 0.9874, 0.147, 0.9414], ["Si", 0.0497, 0.1145, 0.6701], ["Si", 0.3879, 0.4504, 0.5372], ["O", 0.3827, 0.9102, 0.57], ["Si", 0.7823, 0.7866, 0.7443], ["O", 0.4613, 0.665, 0.8912], ["O", 0.1902, 0.4071, 0.9588], ["Si", 0.7393, 0.3041, 0.5032], ["O", 0.8846, 0.6352, 0.6413], ["O", 0.5648, 0.2982, 0.8979], ["O", 0.7019, 0.6651, 0.7417], ["N", 0.9442, 0.0785, 0.6389], ["Si", 0.963, 0.6789, 0.8958], ["N", 0.6019, 0.6508, 0.9607], ["O", 0.6446, 0.3106, 0.6929], ["O", 0.1272, 0.9429, 0.7531], ["O", 0.5651, 0.7536, 0.5117], ["B", 0.905, 0.7532, 0.6378], ["Si", 0.2517, 0.8796, 0.5519], ["O", 0.5697, 0.5662, 0.4472], ["B", 0.257, 0.6592, 0.8081], ["O", 0.1854, 0.6979, 0.4542], ["Si", 0.3927, 0.44, 0.6176], ["B", 0.7874, 0.0173, 0.7337], ["N", 0.9122, 0.9261, 0.4414], ["N", 0.8924, 0.6912, 0.8513], ["O", 0.909, 0.8535, 0.9955]]}, "definitions": "The barrier for holes is the channel's valence edge less the insulator's, and that for electrons is the insulator's conduction edge less the channel's. By our own rule, the glass's valence edge passes over one filled level for every 20 anions, which in oxides usually puts it 0.2 to 0.7 eV under the highest, and with nitrogen can put it further. Its conduction edge passes over up to as many empty levels that are spread over fewer than ten atoms.", "notes_on_the_results": {"why_null": "Most of this design's stacks have no gap, so charge can cross their interfaces and pin the line-up. The mean barriers are left null, as are those of each stack with no gap."}, "run_times": ["r²SCAN and HSE06 on the channel's crystal in our DFT code (8 atoms): 46 s on 16 vCPUs (Intel Xeon).", "melt, quench and vibrations of the glass with PET-MAD, 6 runs (126 atoms): 1,902 to 2,313 s each on 4 vCPUs (AMD EPYC, Intel Xeon).", "r²SCAN relaxation of the glass in our DFT code, with no result: 1,329 s on 16 vCPUs (Intel Xeon).", "r²SCAN relaxation of the glass in our DFT code, 5 runs (126 atoms): 247 to 482 s each on 16 vCPUs (Intel Xeon).", "levels of the glass in our DFT code, once with HSE06 and twice with dielectric-dependent PBE0, 5 runs (126 atoms): 265 to 367 s each on 16 vCPUs (AMD EPYC, Intel Xeon).", "melt and quench of the insulator on the channel with PET-MAD, 10 runs (260 atoms): 509 to 1,192 s each on 16 vCPUs (AMD EPYC, Intel Xeon).", "r²SCAN relaxation of the stack in our DFT code, 10 runs (260 atoms): 270 to 664 s each on 16 vCPUs (Intel Xeon)."]}